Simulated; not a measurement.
{"formula": "RaReF6", "space_group": "R-3m", "property": "refractive index and optical absorption", "method": {"name": "r²SCAN by independent particles, moved to HSE06's gap, without excitons, local fields, phonons or spin–orbit coupling", "program": "dft", "known_error": "We have no test on magnets, and in our tests on 54 other crystals with direct gaps over 1.2 eV, it missed the refractive index measured below the gap by 3% on average."}, "notes": ["In a magnet one shift for all transitions is crude, and those within an ion's own shell, which colour many such crystals, are missing. If p, d or f levels of Re form a band edge, spin–orbit coupling mixes them, which can brighten a weak or forbidden transition, though not one that parity forbids, and can shrink the spread between polarisations.", "Spin–orbit coupling, which is left out, may change the gap and this spectrum.", "The onsets share the error of HSE06's gap. In our one test on a magnet of a 4d or 5d metal HSE06's gap was about 2 eV wider than the measured one, and in 44 magnetic insulators of 3d metals it missed by 0.7 eV on average.", "Coordinates of k are in the reciprocal axes of the conventional cell.", "The remaining notes are on the crystal's structure and ground state.", "Nearly all the compounds of Ra from which the hull is built are copies of like elements' compounds, so a missing competing phase is likelier than usual.", "With spin–orbit coupling a gap in r²SCAN is usually too narrow, so it needn't be nearer the real one than the gap without.", "The magnetic orders were compared without spin–orbit coupling, which is strong on Re, and can change which is lowest.", "r²SCAN can choose the wrong magnetic order, or give one to a crystal that really has none."], "caution": "The crystal's structure or ground state is in some doubt; see the notes after the results.", "structure": {"cell": {"a": 7.617, "c": 7.519}, "sites": [["Ra", "3a", 0, 0, 0], ["Re", "3b", 0, 0, 0.5], ["F", "18h", 0.1163, 0.8837, 0.6624]], "relaxed_in": "r²SCAN", "starting_structure": "a guess, made by putting other elements into another crystal's structure, with its cell estimated from like compounds, by learned potentials and a fit to DFT's volumes"}, "values": {"refractive_index_at_long_wavelengths": 1.59, "electronic_permittivity": 2.53, "refractive_index_at_589_nm": 1.6, "refractive_index_at_589_nm_by_polarisation": {"across c": 1.59, "along c": 1.63}, "birefringence_at_long_wavelengths": 0.035, "birefringence_at_589_nm": 0.036, "abbe_number": 74, "onset_of_direct_absorption_at_1_per_μm_eV": 6.0, "onset_above_band_gap_eV": 1.92, "onset_of_direct_absorption_at_10_per_μm_eV": 7.79, "direct_absorption_at_589_nm_per_μm": 0, "efficiency_of_an_ideal_solar_cell_0.5_μm_thick_by_direct_absorption_percent": 0.0}, "ground_state": {"method": "r²SCAN", "program": "dft", "energy_above_hull_meV_per_atom": 0, "magnetic_order": "ferromagnetic", "kind_of_order_is_decided_in_this_method": false}, "notes_on_the_results": {"notes": ["Every transition is moved up by 1.37 eV, which makes the least direct gap 5.80 eV, as in HSE06. The band gap in HSE06 is 4.08 eV, and without a phonon or the flip of a spin nothing is absorbed between the two.", "The transition across r²SCAN's least direct gap, at the zone-boundary point k = (0.5, 0.5, 0), is forbidden or nearly so: its Kane energy 2|p|²/m is under 0.01 eV. The first transition at that point whose mean Kane energy is 1 eV or more lies 2.49 eV higher.", "Some polarisation reaches 1 per μm at 5.96 eV, and at 6.18 eV all of them do, a spread of 0.22 eV. By axis, it is first reached at 6.18 eV across c and 5.96 eV along c. In between, the strongest absorption falls back to 1.4 per μm, at 6.12 eV.", "Up to 13 eV, the mean ε₂, smoothed by 0.1 eV, has peaks of 3.1 at 8.6 eV and 4.0 at 11.8 eV.", "The remaining notes are on the crystal's structure and ground state.", "The magnetic order is undecided, since the lowest states are too close to rank with confidence.", "The gap depends on the order: in r²SCAN and on the same k-points, another state, with opposed spins and no net moment, has a gap that is 0.08 eV wider.", "Without a U, the gap in r²SCAN of a compound with moments on an open d shell can be several times too narrow."]}, "run_times": {"this_property": ["HSE06 single point with band energies (8 atoms, 54 k-points, bands at 2 k-points, spin-polarised): 15 s on 16 vCPUs (Intel Xeon).", "r²SCAN single point with independent-particle optics, 2 runs (8 atoms, 432 k-points, spin-polarised): 48 s (1 k-point for the optics, 26 empty bands) and 19 min (37 empty bands, k·p interpolation between the k-points) on 4 vCPUs (Intel Xeon).", "Together these used 84 vCPU-minutes."]}}